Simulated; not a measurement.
{"formula": "Zn4P6N12S", "space_group": "I-43m", "property": "band gap", "method": {"name": "HSE06, without phonons or spin–orbit coupling, but for the values that name the coupling", "program": "dft"}, "values": {"band_gap_eV": 5.83, "gap_type": "indirect", "valence_top_at": "N", "conduction_bottom_at": "Γ", "least_direct_gap_eV": 5.98, "least_direct_gap_at": "Γ", "band_gap_with_spin_orbit_eV": 5.83}, "structure": {"cell": {"a": 8.177}, "sites": [["Zn", "8c", 0.1658, 0.1658, 0.1658], ["P", "12d", 0.25, 0.5, 0], ["N", "24g", 0.1402, 0.1402, 0.41], ["S", "2a", 0, 0, 0]], "relaxed_in": "r²SCAN", "starting_structure": "a calculated one from the Materials Project"}, "ground_state": {"method": "r²SCAN", "program": "dft", "energy_above_hull_meV_per_atom": 0, "band_gap_eV": 4.79, "magnetic_order": "none"}, "notes_on_the_results": {"notes": ["Spin–orbit coupling doesn't change the gap in r²SCAN on this structure, and so is taken not to change HSE06's."], "on_the_method": {"known_error": "In our tests on crystals other than halides to which it gave 4 to 6 eV, HSE06 missed 14 measured band gaps by 0.4 eV on average, nearly always too narrow, and 28 edges of absorption by as much, either way."}}, "run_times": {"this_property": ["HSE06 single point with band energies (23 atoms, 3×3×3 k-mesh, bands at 4 k-points): 39 s on 16 vCPUs (AMD EPYC).", "r²SCAN+SOC single point with band energies (23 atoms, 32 k-points, with a search for the band edges): 87 s on 16 vCPUs (AMD EPYC).", "Together these used 34 vCPU-minutes.", "Of these, the runs added for a study of the band edges with spin–orbit coupling used 23 vCPU-minutes."]}}